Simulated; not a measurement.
{"formula": "K3TlNp2Te6", "space_group": "C2/m", "property": "Bader charges", "method": {"name": "r²SCAN+rVV10, with Bader's analysis of the density", "program": "our DFT code", "known_error": "In our tests on over 100 crystals, our DFT code's and VASP's mean charges of an element differed by 0.01 e in the median, and by about 0.3 e at most, in perchlorates, where our DFT code's match a calculation with all the electrons."}, "notes": ["A Bader charge is not an oxidation state: in a salt it's usually smaller, and in an alloy it also counts how the atoms share the space.", "Our own script averages the atoms' charges, and gives any maximum of the density on a bond between two like atoms of a non-metal or metalloid to those atoms.", "Electrons between the atoms, as in an electride, count as an atom's unless the density has a maximum there.", "The values leave out spin–orbit coupling.", "The remaining notes are on the crystal's structure and ground state.", "A partly filled 5f shell has several states in r²SCAN, and a calculation can end in one that is up to 0.1 eV per atom above the lowest, with another gap and another ranking of the magnetic orders. In our tests, r²SCAN's volumes for metals with moments on uranium, plutonium or americium ran from 6% too small to 15% too large.", "The ground state's moments on neptunium are the spins alone, without the orbital moments that spin–orbit coupling brings. The real moments on neptunium, and their order, may be quite different, and in many such metals they vanish.", "DFT can miss strong correlation in the 5f bands of neptunium, so the real states at the Fermi level may be quite different.", "The ground state's band edges weren't searched for again with spin–orbit coupling, so its gap with that may be too wide. The ground state's two gaps alone don't show whether spin–orbit coupling has inverted the bands.", "r²SCAN+rVV10 can give a metal moments that are too large, or that the real one lacks, and can choose the wrong order."], "caution": "The crystal's structure or ground state is in some doubt; see the notes after the results.", "structure": {"cell": {"a": 7.955, "b": 13.763, "c": 8.493, "beta": 108.15}, "sites": [["K", "2a", 0, 0, 0], ["K", "4g", 0, 0.3436, 0], ["Tl", "2d", 0, 0.5, 0.5], ["Np", "4h", 0, 0.1679, 0.5], ["Te", "4i", 0.2139, 0, 0.7119], ["Te", "8j", 0.2483, 0.1787, 0.2836]], "relaxed_in": "r²SCAN+rVV10", "starting_structure": "a calculated one from the Alexandria database"}, "values": {"mean_charges_e": {"K": 0.79, "Tl": 0.44, "Np": 1.68, "Te": -1.03}, "mean_basin_volumes_Å3": {"K": 22.8, "Tl": 30.2, "Np": 23.2, "Te": 49.5}}, "ground_state": {"method": "r²SCAN+rVV10", "program": "our DFT code", "energy_above_hull_meV_per_atom": 36, "magnetic_order": "antiferromagnetic", "kind_of_order_is_decided_in_this_method": false}, "notes_on_the_results": {"notes": ["The remaining notes are on the crystal's structure and ground state.", "The magnetic order is undecided, since the lowest states are too close to rank with confidence."]}, "run_times": {"this_property": ["Our DFT code, r²SCAN+rVV10 single point with Bader charges (24 atoms, 120 k-points, spin-polarised): 6.9 min on 16 vCPUs (Intel Xeon)."]}}